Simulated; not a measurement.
{"formula": "C8H4ClNO2", "space_group": "Pna2_1", "property": "relaxed structure and formation energy", "method": {"name": "r²SCAN+rVV10", "program": "dft", "known_error": "On molecular and organic crystals with hydrogen in our tests, none with a Hubbard U, it put 14 formation energies 0.1 eV per atom below their measured enthalpies, and made volumes 5% too small, on average. Its competing phases and elements may have used any of our builds. Put on one zero, their energies agreed within 0.13 meV per atom in nine of ten, but about one magnetic run in fifty ended in another state."}, "notes": ["The hull is built from a list of measured and predicted phases of these elements, in the same method. Most of those were relaxed by a learned potential and then loosely by DFT, which in a few left the potential's cell as it was.", "The formation energy leaves out zero-point energy, which matters with so much hydrogen, and in our tests those of compounds rich in N–H bonds lay 0.06 to 0.19 eV per atom below their measured enthalpies.", "The cohesive energy is relative to free atoms, and not to free molecules.", "An organic compound can lie far above the hull and still keep, since its bonds change only over high barriers.", "The groups are judged by their atoms' distances, and leave out bonds to metals.", "A label such as C1 counts that element's sites, in the structure's order.", "The formation energy is relative to graphite, H₂ molecules, O₂ molecules, N₂ molecules and Cl₂ molecules.", "Our list of phases has no other structure of this formula, so none was compared."], "caution": "Some of these results are doubtful; see the notes after them.", "structure": {"cell": {"a": 24.754, "b": 5.541, "c": 4.966}, "sites": [["C", "4a", 0.036, 0.1874, 0.0047], ["C", "4a", 0.0744, 0.9632, 1], ["C", "4a", 0.0957, 0.2308, 0.6609], ["C", "4a", 0.1113, 0.0104, 0.776], ["C", "4a", 0.1233, 0.3276, 0.444], ["C", "4a", 0.1542, 0.8784, 0.6737], ["C", "4a", 0.1667, 0.1957, 0.3416], ["C", "4a", 0.1811, -0.0262, 0.4523], ["H", "4a", 0.0329, 0.4881, 0.7441], ["H", "4a", 0.1116, 0.4978, 0.3537], ["H", "4a", 0.1663, 0.708, 0.7621], ["H", "4a", 0.1894, 0.2652, 0.1724], ["O", "4a", 0.0008, 0.2258, 0.1708], ["O", "4a", 0.0717, 0.7969, 0.1563], ["N", "4a", 0.0515, 0.3294, 0.7968], ["Cl", "4a", 0.233, 0.811, 0.3013]], "relaxed_in": "r²SCAN+rVV10", "before_relaxation": {"source": "a measured one from the Crystallography Open Database", "space_group": "Pna2_1", "cell": {"a": 24.706, "b": 5.689, "c": 5.209}, "sites": [["C", "4a", 0.0365, 0.1925, 0], ["C", "4a", 0.0766, 0.9902, 0.9865], ["C", "4a", 0.0952, 0.2634, 0.6711], ["C", "4a", 0.1129, 0.0475, 0.7714], ["C", "4a", 0.1202, 0.3671, 0.4658], ["C", "4a", 0.1572, 0.935, 0.6667], ["C", "4a", 0.1643, 0.2532, 0.3607], ["C", "4a", 0.1819, 0.0391, 0.458], ["H", "4a", 0.0324, 0.4709, 0.7771], ["H", "4a", 0.108, 0.5093, 0.3995], ["H", "4a", 0.17, 0.7942, 0.7344], ["H", "4a", 0.1825, 0.3207, 0.2228], ["O", "4a", 0.0004, 0.2182, 0.1599], ["O", "4a", 0.0771, 0.8219, 0.1296], ["N", "4a", 0.0496, 0.3429, 0.8098], ["Cl", "4a", 0.2359, 0.8972, 0.3062]]}}, "values": {"formation_energy_eV_per_atom": -0.227, "energy_above_hull_meV_per_atom": 297, "cohesive_energy_eV_per_atom": 5.4, "band_gap_eV": 1.83, "gap_is_direct": true, "least_direct_gap_eV": 1.83, "density_g_per_cm3": 1.77, "volume_Å3_per_atom": 10.64, "magnetic_order": "none", "covalent_groups_of_non_metals_per_formula_unit": {"C8H4ClNO2": 1}, "dimensions_of_bonding": 0, "is_polar": true, "nearest_neighbours_Å": {"H–N": 1.03, "C–H": 1.08, "C–O": 1.21, "C–C": 1.38, "C–Cl": 1.74}, "neighbours": {"C1": "1 O at 1.22 Å, 1 N at 1.35 Å (O–C–N 128°) and 1 C at 1.56 Å", "C2": "1 O at 1.21 Å and 2 C at 1.46 and 1.56 Å", "C3": "2 C at 1.38 and 1.40 Å and 1 N at 1.40 Å", "C4": "3 C (1 at 1.39, 1 at 1.40 and 1 at 1.46 Å)", "C5, C6 and C7": "1 H at 1.08 Å and 2 C at 1.38 to 1.39 Å (C–C–C 117 to 121°)", "C8": "2 C at 1.39 Å (122° apart) and 1 Cl at 1.74 Å", "H1": "1 N at 1.03 Å, facing 1 O at 1.83 Å (N–H···O 177°)", "H2, H3 and H4": "1 C at 1.08 Å", "O1 and O2": "1 C at 1.21 to 1.22 Å", "N": "1 H at 1.03 Å and 2 C at 1.35 and 1.40 Å (C–N–C 111°)", "Cl": "1 C at 1.74 Å"}, "lowest_mixture_of_other_formulas": [{"formula": "C", "share_of_atoms": 0.438}, {"formula": "NH4Cl", "space_group": "P-43m", "share_of_atoms": 0.375, "formation_energy_eV_per_atom": -0.706, "structure_is_from": "the Materials Project"}, {"formula": "CO2", "space_group": "Pa-3", "share_of_atoms": 0.188, "formation_energy_eV_per_atom": -1.384, "structure_is_from": "the Materials Project"}], "energy_above_that_mixture_meV_per_atom": 297}, "measured": ["Measured at an unlisted temperature: a = 24.706 Å, b = 5.689 Å and c = 5.209 Å (Wei et al., Acta Crystallographica E, 2010; COD 2227572). The relaxed volume is 7.0% smaller. In the measured cell, the relaxed fractional coordinates put the farthest atom 0.53 Å from its measured place. One C atom's nearest C in the measured crystal lies at 1.52 Å, and in the relaxed one those two lie 1.56 Å apart. Either the calculation or the measurement may be at fault, since published coordinates are often much less sure than the cell."], "notes_on_the_results": {"notes": ["DFT reaches this structure both by itself and after a learned potential has taken the relaxation's first steps. No distortion of lower symmetry was looked for, except any that an order of spins or orbitals brings, so the crystal may be unstable against one.", "The crystal's relaxation moved far from the starting structure.", "Its volume ends 7% smaller than in the measured structure from which it began. The calculation leaves out thermal and zero-point expansion.", "The strongest bonds, judged by their lengths, form separate C₈H₄O₂NCl groups, and the shortest contact between those is H–O at 1.83 Å. Between atoms other than H it is C–O at 2.69 Å.", "No moments survive from a start with parallel spins.", "The band gap is direct, at a point near k = (0.5, 0.5, 0.45). Here k is in the reciprocal axes of the conventional cell.", "In our tests on crystals of molecules, so narrow a gap in r²SCAN+rVV10 was typically 25 to 40% narrower than HSE06's, which may itself be too narrow."]}, "run_times": {"relaxation_and_ground_state": ["The learned potential PET-MAD, first guess at the structure, which DFT may not use (64 atoms): 26 s on 4 vCPUs (Intel Xeon).", "r²SCAN+rVV10 single point, 2 runs (64 atoms, 18 k-points, spin-polarised): 28 to 29 s each on 16 vCPUs (Intel Xeon).", "r²SCAN+rVV10 relaxation, 4 runs (64 atoms): from 14 s (18 k-points, 2 steps) to 65 s (18 k-points, 15 steps) on 16 vCPUs, summing to 2.5 min.", "r²SCAN+rVV10 single point with band energies, 3 runs (64 atoms, 18 k-points): from 44 s (bands at 23 k-points) to 50 s (bands at 54 k-points) on 16 vCPUs (Intel Xeon), summing to 2.3 min.", "Together these used 93 vCPU-minutes."]}}